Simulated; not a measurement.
{"title": "GaBr leaving (*As)₂(*AsBr)GaBr, on bare In₀.₅Ga₀.₅As(110) (after 1 Br₂)", "sort": "desorption of a product", "process": "chemical etching, by neutral molecules or atoms in a vacuum, with no ions, light or solvent", "equation": "(*As)₂(*AsBr)GaBr → the surface without it + GaBr(g)", "notation": "A star marks an atom that is bound to the rest of the solid, a dot a dangling bond, and (g) one molecule or atom in the gas.", "surface": "bare In₀.₅Ga₀.₅As(110). The surface had already been through *Ga + *As + Br₂(g) → *Ga–Br + *As–Br. Each earlier step gave the lowest such product that a search found, whatever its barrier.", "series": [{"series": "A surface atom desorbs with its end groups (the earlier steps: 1 × Br₂ on one cation; what leaves with it: Br)", "what_changes": "the surface and its site", "here": "bare In₀.₅Ga₀.₅As(110); Ga"}, {"series": "A surface atom desorbs with its end groups (the surface: bare In₀.₅Ga₀.₅As(110); the earlier steps: 1 × X₂ on one Ga; what leaves with it: X; the atom: Ga)", "what_changes": "the halogen X", "here": "Br"}], "method": {"slab": "The slab was cut from the bulk crystal, with 5 atomic layers and a bare, relaxed back. The lowest 2 are held. For this record DFT relaxed all but the 24 held atoms of the slab's 62 (Ga₁₅In₁₅As₃₀Br₂), in a periodic cell of 10.16 by 14.35 Å at 90° (1.46 nm²) that is 25 Å high.", "dft": "Plane-wave PAW DFT, with a cutoff of 510 eV (around which the plane waves fade out), a 2×2 mesh of k-points shifted from Γ by 0.5 and 0.5 of a step, Gaussian smearing of 0.01 eV and a dipole correction. Each gas is one molecule in a box, at the same cutoff. Structures were converged on r²SCAN+rVV10's own forces, to 0.03 eV/Å unless a doubt says otherwise, by our optimiser, in which a learned potential only chooses the next point. Each energy is then a single point with a search for lower electronic states, magnetic ones included. The values in HSE06-D3(BJ), rev-vdW-DF2 and RPBE are such single points on r²SCAN+rVV10's structures, and not those methods' own minima or saddles. RPBE has no dispersion term, so can put a state that dispersion binds, as it does a large adsorbed molecule, far too high.", "search": "Paths were searched with the potential PET-MAD (PET-MAD-S 1.6, learned from r²SCAN without spin), with D3(BJ) added. From 1 choice of reacting atoms it relaxed 240 poses with the bonds half made, tried to climb from 1 of them to saddles, and drove the bonds from 30 other starts, and found 18 paths, repeats included. One of the lowest paths was then tried in DFT. A path, or another reaction altogether, may exist. Beside those counts, a second search from 21 new starts, with another learned potential, offered DFT no further path. The lowest product was also sought by a second search, from new starts.", "zero_point_terms": "They are harmonic, from the vibrations of 13 atoms at and around the reacting bonds, with all the others held."}, "known_errors": ["This sort of step hasn't been checked against measurements. Where 17 saddles from the same search were set against experiments, mostly for small molecules on silicon and metals, r²SCAN+rVV10's energy from the gas was off by 0.38 eV on average (70% of their mean size), and too low in 16.", "In a random 44 steps with a whole barrier, a harder search from another seed moved that by a mean 0.04 eV (3%), and lowered no highest saddle by over 0.05 eV, but in two it found only a barrier 0.3 or 0.5 eV (5 or 48%) higher. Of eight with a partial or stray path, it lowered one by 1.05 eV (75% of those barriers' mean). Of 11 with no barrier, it gave a saddle in one. ", "Energies are electronic ones, extrapolated to no smearing, with no zero-point, thermal or entropy terms and no spin–orbit coupling. They hold for this slab and coverage, and the slab's size wasn't varied for this case.", "A surface that earlier steps prepared may not be in its lowest form. "], "doubts": ["The alloy is modelled as ordered, with alternate cube planes of In and Ga, so that the two alternate along the face's chains."], "reacting_bonds": {"mechanism_searched": "The reacting Ga atom and its Br are drawn away from every atom that holds them. They may rest on others before they desorb.", "where_the_product's_search_began": "directly", "bonds_to_break": ["Ga55–As46", "Ga55–As49", "Ga55–As58"]}, "outcome": "No path for this step was found, so the barrier is unknown. The search ended thus: “The path has a hump, beyond which no minimum was found.” The product is the lowest that a separate search with the potential found, relaxed by DFT.", "values": [{"quantity": "barrier", "definition": "No path was found.", "eV": null}, {"quantity": "reaction energy", "definition": "The energy of the products apart less that of the surface before the step. It's negative where the step releases energy. The surface after is the lowest of 2 relaxed forms.", "eV": {"r²SCAN+rVV10": 3.0, "HSE06-D3(BJ)": 3.25, "rev-vdW-DF2": 2.2, "RPBE": 1.62}, "agreement": "The slab's 3 methods with dispersion agree on the sign, and span 1.05 eV, or 35% of r²SCAN+rVV10's value. RPBE, without dispersion, has the same sign as r²SCAN+rVV10.", "zero_point_term_to_add_eV": {"r²SCAN+rVV10": -0.05}}], "states": {"about": "All of these are r²SCAN+rVV10's, unless a key names another method. An atom's number is its place in the cell, and a bonded neighbour is any atom within about 1.3 times the sum of the covalent radii, which at a saddle can be a mere contact. Energies count from the surface before the step, with any arriving gas far away. A slab's gap and edges are those of the whole thin slab at its k-points, surface states and underside included, so they aren't the material's own. Those points omit Γ, so they can overstate even the slab's gap, and serve only to compare states. Where a molecule has no bound empty level, its LUMO is a state of its box. The dipole is the whole cell's, and is positive where its positive end is on top.", "in_order": [{"state": "the surface before the step", "is": "a minimum", "energy_eV": 0.0, "lengths_Å": {"Ga55–As46": 2.48, "Ga55–As49": 2.59, "Ga55–As58": 2.43}, "bonded_neighbours_Å": {"As46": "Ga43 2.48, Ga55 2.48, In30 2.60, In41 2.63", "As49": "Br62 2.37, Ga44 2.47, Ga55 2.59, In52 2.65", "Ga55": "Br61 2.34, As58 2.43, As46 2.48, As49 2.59", "As58": "Ga55 2.43, In53 2.60, In42 2.63"}, "bader_charges_e": {"As46": -0.78, "As49": -0.22, "Ga55": 0.9, "As58": -0.61}, "gap_eV": {"r²SCAN+rVV10": 1.66, "HSE06-D3(BJ)": 2.01}, "band_edges_from_the_vacuum_eV": {"r²SCAN+rVV10": {"highest_filled": -5.74, "lowest_empty": -4.08}, "HSE06-D3(BJ)": {"highest_filled": -5.91, "lowest_empty": -3.91}}, "dipole_e_Å": -0.29}, {"state": "the surface after the step", "is": "a minimum", "bonded_neighbours_Å": {"As46": "In30 2.60, In41 2.61, As58 2.61, Ga43 2.74", "As49": "Br62 2.45, Ga44 2.49, In52 2.61", "As58": "As46 2.61, In53 2.73, In42 2.74"}, "bader_charges_e": {"As46": -0.6, "As49": -0.11, "As58": -0.32}, "gap_eV": {"r²SCAN+rVV10": 1.08, "HSE06-D3(BJ)": 1.45}, "band_edges_from_the_vacuum_eV": {"r²SCAN+rVV10": {"highest_filled": -5.42, "lowest_empty": -4.35}, "HSE06-D3(BJ)": {"highest_filled": -5.58, "lowest_empty": -4.13}}, "dipole_e_Å": -0.02, "other_bonds_since_the_reactants": "As46–As58 and In53–Br62 formed"}, {"state": "the leaving gas", "is": "a molecule of GaBr", "bonded_neighbours_Å": {"Ga55": "Br61 2.36"}, "bader_charges_e": {"Ga55": 0.59}, "homo_lumo_gap_eV": {"r²SCAN+rVV10": 4.38, "HSE06-D3(BJ)": 4.86}}]}, "structures": {"about": "Positions in Å of the reacting groups and the atoms that hold them, with the vacuum along +z. The minima and saddles are r²SCAN+rVV10's. The slab is periodic in its plane, so two bonded atoms may be printed a cell apart.", "the surface before the step": "In30 6.82 2.30 10.50; In41 3.48 1.05 12.70; In42 6.76 5.79 12.72; Ga43 6.83 -1.31 12.64; Ga44 10.29 3.52 12.41; As46 6.10 1.06 12.67; As49 9.32 2.36 14.36; In52 10.61 0.05 14.28; In53 3.62 5.04 14.32; Ga55 6.75 2.44 14.63; As58 6.10 4.74 15.03; Br61 6.43 1.19 16.57; Br62 10.35 3.68 16.05", "the surface after the step": "In30 6.80 2.31 10.50; In41 3.50 1.04 12.59; In42 6.76 5.55 12.72; Ga43 6.91 -1.18 12.76; Ga44 10.26 3.44 12.51; As46 6.07 1.43 12.84; As49 9.63 2.53 14.74; In52 10.71 0.21 14.24; In53 3.60 4.68 14.25; As58 6.07 3.51 14.42; Br62 11.56 3.46 15.96"}, "run_times": ["search for the lowest product with the learned potential PET-MAD and D3(BJ), 2 runs (62 atoms): 62 to 127 s each on 16 vCPUs (AMD EPYC, Intel Xeon).", "r²SCAN+rVV10 relaxation, with the learned potential PET-MAD choosing the steps, 7 runs (60 to 62 atoms): 41 to 260 s each on 16 vCPUs (AMD EPYC, AMD EPYC 9755, Intel Xeon, Intel Xeon Platinum 8259CL).", "r²SCAN+rVV10 single point, with a search for lower electronic states, 8 runs (60 to 62 atoms): 79 to 415 s each on 16 vCPUs (AMD EPYC, AMD EPYC 9755, Intel Xeon, Intel Xeon Platinum 8259CL).", "r²SCAN+rVV10 relaxation of a molecule in the DFT code, with the learned potential PET-MAD choosing the steps, 2 runs (2 atoms): 9 to 10 s each on 8 vCPUs (AMD EPYC, Intel Xeon).", "r²SCAN+rVV10 single point of a molecule in the DFT code, with a search for lower electronic states, 2 runs (2 atoms): 12 to 28 s each on 8 vCPUs (AMD EPYC, Intel Xeon Platinum 8488C).", "relaxations with the learned potential PET-MAD and D3(BJ) (62 atoms): 88 s on 8 vCPUs (AMD EPYC).", "search for the step's paths with the learned potential PET-MAD and D3(BJ), 2 runs (62 atoms): 1,452 to 1,520 s each on 16 vCPUs (AMD EPYC).", "starts for a second search with the learned potential PET-MAD and D3(BJ), 2 runs (62 atoms): 79 to 135 s each on 8 vCPUs (AMD EPYC).", "searches for saddles and their ends with a learned potential, and not DFT, 2 runs (62 atoms): 10 to 21 s each on one shared H100.", "single points on a second search's paths with the learned potential PET-MAD and D3(BJ) (62 atoms): 37 s on 4 vCPUs (Intel Xeon).", "r²SCAN+rVV10 search for saddles and their ends in the DFT code, with the learned potential PET-MAD choosing the steps, 2 runs (62 atoms): 4,757 to 28,850 s each on 16 vCPUs (AMD EPYC, Intel Xeon).", "first guesses at the step's saddles with the learned potential PET-MAD and D3(BJ) (62 atoms): 54 s on 16 vCPUs (Intel Xeon).", "relaxations with a learned potential, and not DFT (60 atoms): 4 s on one shared H100.", "checks of the proposed structures with the learned potential PET-MAD and D3(BJ) (62 atoms): 13 s on 8 vCPUs (Intel Xeon).", "rev-vdW-DF2 single point of a molecule in the DFT code, with a search for lower electronic states (2 atoms): 21 s on 8 vCPUs (AMD EPYC 9755).", "RPBE single point of a molecule in the DFT code, with a search for lower electronic states (2 atoms): 7 s on 8 vCPUs (AMD EPYC 9755).", "HSE06-D3(BJ) single point of a molecule in the DFT code, with a search for lower electronic states (2 atoms): 13 s on 8 vCPUs (AMD EPYC 9755).", "rev-vdW-DF2 single point, with a search for lower electronic states, 2 runs (60 to 62 atoms): 117 to 173 s each on 16 vCPUs (AMD EPYC 9755).", "RPBE single point, with a search for lower electronic states, 2 runs (60 to 62 atoms): 126 to 303 s each on 16 vCPUs (AMD EPYC 9755, Intel Xeon Platinum 8259CL).", "HSE06-D3(BJ) single point, with a search for lower electronic states, 2 runs (60 to 62 atoms): 23 to 24 s each on one H100.", "r²SCAN+rVV10 force constants by finite differences in the DFT code, 2 runs (60 to 62 atoms): 1,188 to 1,696 s each on 16 vCPUs (Intel Xeon 6975P-C).", "r²SCAN+rVV10 force constants by finite differences in the DFT code (2 atoms): 34 s on 8 vCPUs (AMD EPYC 9755)."]}